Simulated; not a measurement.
{"formula": "SbAs", "space_group": "R-3m", "property": "optical response and colour of a metal", "method": {"name": "r²SCAN+rVV10", "program": "dft", "known_error": "In our tests on 21 metals, its reflectance near 633 nm missed the measured one by 4 percentage points in the median, but by 19 to 28 in copper, TiN and AuAl₂, and in an earlier test by 38 in VN."}, "notes": ["The spectrum is that of independent particles, without local fields or spin–orbit coupling. The free electrons' damping isn't calculated, but taken as 0.1 eV. The transitions between bands are smeared by 0.1 eV, and their lifetimes, which would smooth peaks and dips, are left out.", "A reflectance is a flat surface's at normal incidence, and the colour is that of its mirror reflection in daylight. They and ε are means over polarisations. The film is free-standing and has that mean ε, and the sunlight is AM1.5G. The sphere is far smaller than the wavelength, and a value for a range is a mean over photon energy.", "Local fields would change ε most for light polarised perpendicular to its layers.", "The lowest plasmon is taken as the first energy at which ε₁ rises through zero with an ε₂ under 2, or under 5 if that zero is sharp. The strongest peak of energy loss can lie far higher. Over 8 eV ε₁ often grazes zero, so the plasmon can be many eV wide, and another zero could have counted. Its energy hasn't been tested against measurement."], "caution": "The crystal's structure or ground state is in some doubt; see the notes after the results.", "values": {"unscreened_plasma_energy_of_free_electrons_eV": 2.12, "polarisation_of_plasmon_and_onset": "none, as they are those of the mean ε", "lowest_plasmon_eV": 17.08, "interband_onset_eV": null, "reflectance_percent": {"450 nm": 66, "550 nm": 60, "633 nm": 60, "650 nm": 60}, "permittivity_at_633_nm": {"ε1": 5.1, "ε2": 34}, "interband_ε2": {"0.5 eV": 56, "0.75 eV": 45, "1 eV": 39, "1.25 eV": 38, "1.5 eV": 38, "2 eV": 33, "3 eV": 28, "5 eV": 6.0}, "colour_CIELAB": {"L*": 82, "a*": 2, "b*": -5, "C*": 5}, "sunlight_absorbed_by_an_opaque_piece_percent": 39, "daylight_through_a_10_nm_film_percent": 13, "width_of_hyperbolic_range_eV": 0.0, "absorption_of_a_small_sphere_in_water_um2_per_um3": {"400 to 700 nm": 7.3, "700 to 1350 nm": 2.8}, "mean_interband_ε2_from_800_to_2500_nm": 42}, "structure": {"cell": {"a": 4.053, "c": 22.042}, "sites": [["Sb", "6c", 0, 0, 0.111], ["As", "6c", 0, 0, 0.3819]], "relaxed_in": "r²SCAN+rVV10", "starting_structure": "a calculated one from the Alexandria database"}, "ground_state": {"method": "r²SCAN+rVV10", "program": "dft", "energy_above_hull_meV_per_atom": 13, "magnetic_order": "none"}, "notes_on_the_results": {"notes": ["The mean ε₁ first rises through zero at 0.20 eV, but with an ε₂ of 94 that is too damped to count as a plasmon. The lowest zero that is sharp, or has little loss, is the plasmon at 17.08 eV.", "Up to 8 eV, the mean ε₂ of the transitions between bands has a local peak of 38 at 2.8 eV. It is already over 1 at 0.3 eV, the lowest energy that is looked at, so no onset is given. A clear window, in which it stays under 1 just above the plasmon, is looked for only where the plasmon lies under 5 eV.", "At 633 nm, by axis, ε is −1.8 + 38i across c and 19 + 25i along c. Depending on the polarisation, it reflects 64% across c and 53% along c, a contrast of 12 points by the unrounded values.", "The absorption of a small sphere of it in water has no strong, clear peak between 0.5 and 5 eV, but rises to 89 μm² per μm³ by 5 eV. The sphere's plasmon needs ε₁ near −3.5 and a small ε₂.", "From 1.89 eV to 2.80 eV, ε₁ is negative for one polarisation and positive for another. But to count as hyperbolic it has to be larger in size than ε₂ in both, and no such range is 0.05 eV wide. Within that stretch it comes nearest at 2.72 eV, where ε is −7.4 + 31i across c and 12 + 49i along c.", "The remaining notes are on the crystal's structure and ground state.", "The crystal lies 13 meV per atom above another structure of this formula, one from the Materials Project in space group R3m."]}, "run_times": {"this_property": ["r²SCAN+rVV10 single point with independent-particle optics (4 atoms, 578 k-points, 289-point k-mesh for the optics, 61 bands, k·p interpolation between the k-points): 45 s on 4 vCPUs (Intel Xeon)."]}}